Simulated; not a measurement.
{"formula": "MnF4", "space_group": "I4_1/a", "property": "surface energy and band edges", "of": {"face": "(1 0 1)", "termination": "2 F (out of 3 F), with F at 0.11 Å, F (out of 3 F) at 0.72 Å and Mn at 0.99 Å beneath it as cut"}, "method": {"name": "r²SCAN+U (U = 1.7 eV on Mn) on a slab, with HSE06 for the band edges that are marked so", "program": "dft", "known_error": "Magnets with a gap are untested, and on ten faces of other crystals ionisation energies were on average 0.8 eV too low in r²SCAN and 0.4 eV off in HSE06, and up to 1.7 and 1.1 too low. No slab in those tests had a U."}, "notes": ["The slab was started in the crystal's magnetic order, and no other was tried at the face.", "The band edges are the crystal's own, and leave out the face's states in the gap.", "The moments are sizes, for each element's outermost atoms, however deep those lie. Each is within a sphere whose radius is about 0.4 of its atom's shortest bond, so a change in that bond at the face changes the value by that alone.", "The cut isn't flat, but goes round some atoms.", "The cut breaks 2.3 Mn–F (1.94 Å) bonds per nm², for the two new faces together.", "With a U, the d or f electrons at a face may have several states, and no other was sought.", "The slab is bare and stoichiometric. A learned potential (PET-OMat) chose its cut and starting positions, from which r²SCAN+U relaxed it, with its middle held. A reconstruction may have been missed.", "The remaining notes are on the crystal's structure and ground state.", "In our tests on five chlorides and bromides, the gap in r²SCAN with a U was up to 1.5 eV too narrow. We have tested no fluoride, whose gap may be several eV too narrow.", "r²SCAN+U can choose the wrong magnetic order, or give one to a crystal that really has none."], "caution": "The crystal's structure or ground state is in some doubt; see the notes after the results.", "structure": {"origin_choice": 2, "cell": {"a": 12.611, "c": 6.061}, "sites": [["Mn", "16f", 0.1203, 0.12, 0.2634], ["F", "16f", 0.0254, 0.3822, 0.2194], ["F", "16f", 0.0296, 0.3612, 0.7993], ["F", "16f", 0.1128, 0.0206, 0.4535], ["F", "16f", 0.1308, 0.017, 0.0264]], "relaxed_in": "r²SCAN+U (U = 1.7 eV on Mn)", "starting_structure": "a calculated one from the Materials Project", "slab": {"atoms": 120, "thickness_A": 16.4, "surface_cell": {"a": 9.42, "b": 9.42, "gamma": 84.1}}}, "values": {"surface_energy_J_per_m2": 0.24, "ionisation_energy_eV": 10.57, "electron_affinity_eV": 8.02, "ionisation_energy_hse06_eV": 11.87, "electron_affinity_hse06_eV": 7.7, "gap_at_face_eV": 1.67, "filled_surface_states_above_valence_top_eV": 0.53, "empty_surface_states_below_conduction_bottom_eV": 0.36, "tensile_surface_stress_averaged_over_directions_N_per_m": -0.1, "outer_atoms_move_out_from_slab_middle_A": {"F": 0.04}, "moment_within_spheres_of_topmost_atoms_μB": {"Mn": 2.35}, "their_moment_within_spheres_in_the_crystal_μB": {"Mn": 2.36}}, "ground_state": {"method": "r²SCAN+U", "program": "dft", "energy_above_hull_meV_per_atom": 0, "magnetic_order": "antiferromagnetic", "kind_of_order_is_decided_in_this_method": false}, "notes_on_the_results": {"notes": ["The remaining notes are on the crystal's structure and ground state.", "The magnetic order is undecided, since the lowest states are too close to rank with confidence.", "The gap depends on the order: in r²SCAN+U and on the same k-points, another state, with a net moment of 3.0 μB per formula unit, has a gap that is 0.26 eV narrower."]}, "run_times": {"this_property": ["The learned potential PET-OMat, first guess at the structure, which DFT may not use (40 atoms): 12 s on 4 vCPUs (AMD EPYC).", "The learned potential PET-OMat, screening and relaxations of candidate slabs, 5 runs: from 13 s (at most 96 atoms) to 22 min (at most 200 atoms, 12 faces) on 16 vCPUs (AMD EPYC), summing to 37 min.", "r²SCAN+U relaxation in a fixed cell, 6 runs (spin-polarised, cell with vacuum): from 90 s (80 atoms, 4 k-points, 6 steps) to 8.8 min (200 atoms, 4 k-points, 6 steps) on 16 vCPUs (AMD EPYC), summing to 25 min.", "r²SCAN+U single point, 13 runs (spin-polarised): from 39 s (40 atoms, 36 k-points) to 6.8 min (200 atoms, 6 k-points, cell with vacuum) on 16 vCPUs (AMD EPYC), summing to 29 min.", "r²SCAN+U single point with band energies, 4 runs (spin-polarised): from 19 s (40 atoms, 24 k-points, bands at 1 k-point) to 14 min (200 atoms, 6 k-points, bands at 14 k-points, cell with vacuum) on 16 vCPUs (AMD EPYC), summing to 26 min.", "HSE06 single point with band energies (40 atoms, 24 k-points, bands at 1 k-point, spin-polarised): 75 s on 32 vCPUs (AMD EPYC).", "HSE06 single point, 3 runs (spin-polarised, cell with vacuum): from 3.2 min to 4.3 min (both of those: 80 atoms, 4 k-points) on 16 vCPUs (AMD EPYC), summing to 11 min.", "Together these used 35 vCPU-hours.", "These runs were for 3 cuts of its faces together."]}}